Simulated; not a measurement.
{"formula": "Ba2LaNbO6", "space_group": "C2/m", "property": "quasiparticle band gap", "method": {"name": "G₀W₀ from r²SCAN, without phonons or spin–orbit coupling, but for the values that name the coupling", "program": "dft", "known_error": "In our tests on 47 oxides of early transition metals, G₀W₀ from r²SCAN was nearly always too wide: by 0.3 eV on average against ten band gaps, and by 1.2 against 37 edges of absorption. With Ti, V or Cr that is probably partly because our basis is incomplete."}, "notes": ["r²SCAN puts the empty f levels of La among the d levels and mixes the two, which GW on fixed orbitals can't undo. Where those states form the conduction bottom, the gap can come out too wide. In our tests on eleven such crystals, a start from HSE06 gave from 0.7 eV less to 0.5 more than one from r²SCAN, and 0.2 less in the median, where in other wide gaps it gives 0.2 to 0.5 more.", "For the gap with spin–orbit coupling, each band edge is moved as the coupling moves it in r²SCAN.", "Excitons absorb light below this gap: by some tens of meV in a covalent semiconductor, by up to several tenths of an eV in an oxide, and by 1 to 4 eV where molecular ions or separate groups, such as NO₂⁻ or VO₄³⁻, hold them.", "The DFT code gives the quasiparticle levels, and our own scripts extrapolate them in plane waves and k-points and interpolate them onto a denser mesh of k-points.", "Coordinates of k are in the reciprocal axes of the conventional cell."], "caution": "Some of these results are doubtful; see the notes after them.", "values": {"band_gap_eV": 4.94, "gap_type": "indirect", "valence_top_at": "zone-boundary point k = (0, 0, 0.5)", "conduction_bottom_at": "zone-boundary point k = (1, 0, 0)", "least_direct_gap_eV": 5.05, "least_direct_gap_at": "zone-boundary point k = (1, 0, 0)", "numerical_error_eV": 0.08, "quasiparticle_weight_at_valence_top": 0.75, "quasiparticle_weight_at_conduction_bottom": 0.8, "gap_between_the_same_states_in_r²SCAN_eV": 3.63, "gap_between_the_same_states_with_bare_exchange_eV": 13.8, "band_gap_with_spin_orbit_eV": 4.94, "least_direct_gap_with_spin_orbit_eV": 5.05}, "structure": {"cell": {"a": 10.529, "b": 6.092, "c": 6.171, "beta": 125.13}, "sites": [["Ba", "4i", 0.2478, 0, 0.7407], ["La", "2a", 0, 0, 0], ["Nb", "2d", 0, 0.5, 0.5], ["O", "4i", 0.2738, 0, 0.2012], ["O", "8j", 0.0402, 0.2687, 0.3152]], "relaxed_in": "r²SCAN", "starting_structure": "a measured one from the Crystallography Open Database"}, "ground_state": {"method": "r²SCAN", "program": "dft", "energy_above_hull_meV_per_atom": 0, "band_gap_eV": 3.6, "magnetic_order": "none"}, "notes_on_the_results": {"notes": ["In r²SCAN the valence-band top is at a point near k = (0.68, 0.3, −0.59), where G₀W₀'s band is too near its own top to tell which is higher.", "On 27 k-points, with the screening and the empty bands cut off at 100 eV, G₀W₀'s gap is an unconverged 4.64 eV. Extrapolating the mesh, from 16 and 27 points, changes that by −0.01 eV. Extrapolating the basis, by runs with harder PAW files and cutoffs of up to 260 eV on a coarser mesh, and by a remainder that is fitted to higher cutoffs in small cells, changes it by +0.31 eV. An edge lies between the mesh's points, where the correction is interpolated. The numerical error is about ±0.08 eV, mostly from the basis.", "Spin–orbit coupling changes r²SCAN's gap by under 0.02 eV."]}, "run_times": {"this_property": ["G₀W₀@r²SCAN quasiparticle energies with their ground state, 5 runs (10 atoms): from 8 s (4 k-points, 408 bands, 100 eV screening cutoff) to 40 s (3×3×3 k-mesh, 408 bands, 100 eV screening cutoff) on 4 vCPUs (Intel Xeon), summing to 1.9 min.", "G₀W₀@r²SCAN quasiparticle energies with their ground state (10 atoms, 4 k-points, 1,581 bands, 260 eV screening cutoff): 19 s on 16 vCPUs (Intel Xeon).", "r²SCAN single point with band energies, 2 runs (10 atoms, 60 k-points): 8 s (bands at 13 k-points) and 8 s (bands at 2 k-points) on 4 vCPUs (Intel Xeon).", "r²SCAN+SOC single point with band energies (10 atoms, 60 k-points, with a search for the band edges over many further k-points): 21 s on 16 vCPUs (Intel Xeon).", "Together these used 19 vCPU-minutes."]}}